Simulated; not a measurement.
{"formula": "Cs2AgScBr6", "space_group": "Fm-3m", "property": "effective masses", "method": {"name": "r²SCAN+rVV10 without spin–orbit coupling or phonons, as the bare bands' conductivity masses, averaged over each edge's carriers at 300 K", "program": "The DFT code and BoltzTraP2 26.3.1"}, "notes": ["The distance to the next band is the least at one k-point, among the states within 0.1 eV of the edge.", "Spin–orbit coupling splits a degenerate valence top, and in our tests on nine cubic crystals made the holes' density-of-states mass 1.8 times lighter.", "The remaining notes are on the crystal's structure and ground state.", "r²SCAN+rVV10 puts Cu's and Ag's filled d levels too high, so such a compound's gap is typically 1 to 2 eV too narrow, and can close."], "caution": "Some of these results are doubtful; see the notes after them.", "values": {"electron_mass_mₑ": 6.4, "electron_density_of_states_mass_mₑ": 17, "effective_density_of_conduction_states_at_300_K_per_cm3": 1.7e+21, "conduction_bottom_at": "X", "distance_to_the_next_conduction_band_eV": 0.0, "hole_mass_mₑ": 0.88, "hole_density_of_states_mass_mₑ": 6.9, "effective_density_of_valence_states_at_300_K_per_cm3": 4.5e+20, "valence_top_at": "L", "distance_to_the_next_valence_band_eV": 0.0}, "structure": {"cell": {"a": 10.91}, "sites": [["Cs", "8c", 0.25, 0.25, 0.25], ["Ag", "4a", 0, 0, 0], ["Sc", "4b", 0.5, 0.5, 0.5], ["Br", "24e", 0.2578, 0, 0]], "relaxed_in": "r²SCAN+rVV10", "starting_structure": "a calculated one from the Materials Project"}, "ground_state": {"method": "r²SCAN+rVV10", "program": "dft", "energy_above_hull_meV_per_atom": 0, "magnetic_order": "none"}, "notes_on_the_results": {"notes": ["Two bands meet at the valence top, to within 5 meV."], "on_the_method": {"known_error": "We have no test on bands as narrow as its electrons', whose masses depend strongly on the functional, and whose real carriers often hop as small polarons, while in our tests the holes' masses of nine semiconductors were 13% off HSE06's."}}, "run_times": {"this_property": ["r²SCAN+rVV10 single point with band energies, 2 runs (10 atoms, 3×3×3 k-mesh): 5 s (bands at 1 k-point) and 11 s (bands at 16 k-points) on 4 vCPUs (AMD EPYC).", "r²SCAN+rVV10 single point with band energies, 5 runs (10 atoms, 3×3×3 k-mesh): from 8 s (bands at 245 k-points) to 25 s (bands at 320 k-points) on 16 vCPUs, summing to 60 s.", "BoltzTraP2, band interpolation and Boltzmann transport (10 atoms, 7 bands, 457 irreducible k-points): 13 s on 4 vCPUs (Intel Xeon).", "Together these used 18 vCPU-minutes."]}}